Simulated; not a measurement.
{"property": "adsorption energy", "adsorbate": "SOCl2", "adsorbate_name": "thionyl chloride", "adsorbate_formula": "Cl2OS", "surface": "bare NiSi(010), in the setting Pnma, whose b is the shortest axis", "series": ["Adsorption of chlorinating gases on bare NiSi(010), in the setting Pnma, whose b is the shortest axis, changing the gas", "Adsorption of compounds of S on bare NiSi(010), in the setting Pnma, whose b is the shortest axis, changing the ligands", "Adsorption of SOCl2 on bare silicides and aluminides, changing the compound"], "definition": "The energy of the slab with one adsorbate, less those of the relaxed clean slab and the free adsorbate, so that a negative one means binding. It has no zero-point, thermal or spin–orbit term.", "method": "Plane-wave PAW DFT, with a dipole correction and Gaussian smearing of 0.2 eV, extrapolated to none. r²SCAN+rVV10 relaxed the slabs at a cutoff of 570 eV with a shifted 2×2 mesh, and their energies are single points with a shifted 3×3 mesh. rev-vdW-DF2 and vdW-DF2 each relaxed the lowest structure and its references again, with no search of its own (so a looser form may be lower in it) and with the slab scaled to its own lattice, at 510 eV (570 for vdW-DF2). The free adsorbate is in a box, at Γ with 0.01 eV of smearing. The DFT code's cutoffs are the middle of a smooth edge, and its single points have its search for lower electronic states. The slab's runs have no spin.", "slab": "The slab was cut from the bulk crystal, with 5 atomic layers. The lowest 2 are held at the bulk's places. Its cell has 40 Ni and 40 Si, and one adsorbate on one side, which is 0.89 per nm².", "search": "The learned potential PET-MAD with D3 and another learned potential proposed poses from 208 starts and 48 further moves. DFT took a few steps in 12 trials, and went on to relax 5. The search was for the whole molecule, and didn't look for its reactions, whose products may lie much lower. Starts were put in contact, so a barrier may lie between the gas and a structure here.", "known_errors": "This sort of face wasn't checked against measurements. On others r²SCAN+rVV10 mostly bound small adsorbates too strongly, with mean errors of 23% for atoms, radicals and CO on bare metals, 31% for other molecules there and 41% on bare conducting compounds. Against the RPA on its own structures, on Cu, Ru, Mo and TiN, r²SCAN+rVV10 bound molecules more strongly by 0.42 eV on average (44%, in 38 cases), and atoms and radicals by 0.45 eV (12%, in 17). rev-vdW-DF2 did so by 21% and 13%. In 70 random cases, two searches that were at least as thorough as this one differed by over 0.05 eV in five (by up to 1.2 eV, or about 50%), and in a sixth only one of them found a minimum with the molecule whole. So a lower structure is missed in a few per cent or more. In 25 cases, 1.3 to 2 times the area moved the energy by 0.02 eV on average (1%), and 0.19 at most. On ten metallic faces two more held layers moved CO's and O's energies by 0.06 eV on average (2%), and by 0.13 at most.", "notes": ["This five-layer slab takes a (1×2) distortion of up to 0.5 Å, which is calculated and not a measured one, and an adsorbate can change it.", "The energies here count from a higher, metastable form."], "doubts": ["Some of these results are doubtful; see the notes after them."], "adsorption_energy_eV": {"r²SCAN+rVV10": -3.83, "rev-vdW-DF2": -3.43, "vdW-DF2": null}, "why_null": {"vdW-DF2": "It didn't keep this form in that functional. It is split into OS (bonded to the surface's Si), Cl (bonded to the surface's Si) and Cl (bonded to the surface's Ni). Within the adsorbate 2 S–Cl bonds opened."}, "agreement": "The 2 functionals agree on the sign. They span 0.40 eV, or 10% of r²SCAN+rVV10's value.", "lower_product_from_another_start": {"about": "So in r²SCAN+rVV10 the whole adsorbate is at best metastable. The barrier to this wasn't calculated and may be high, and other products may lie lower.", "binding": "It is split into OS (bonded to the surface's Ni and Si) and 2 × Cl (bonded to the surface's Si). Within the adsorbate 2 S–Cl bonds opened.", "energy_from_the_same_zero_eV": {"r²SCAN+rVV10": -6.52, "rev-vdW-DF2": null, "vdW-DF2": -5.1}, "why_null": {"rev-vdW-DF2": "In that functional the slab distorted far from the adsorbate, so its energy isn't that of binding alone."}}, "log10_of_the_desorption_rate_per_s": {"about": "Only an estimate, which takes the binding energy for the barrier. Its prefactor of 1e16 per second is assumed, and could be off by two or three powers of ten. Each 0.1 eV of error in the energy is about another, and r²SCAN+rVV10 mostly binds too strongly, so the true rate is probably higher, and may lie outside the range. A reaction may come first.", "150 °C": {"r²SCAN+rVV10": -30, "range_over_the_functionals": [-30, -25]}, "300 °C": {"r²SCAN+rVV10": -18, "range_over_the_functionals": [-18, -14]}}, "in_r²SCAN+rVV10": {"geometry": {"about": "A bond here is a distance within 0.4 Å of the sum of two covalent radii, or 0.3 Å with H.", "binding": "Its O is bonded to 1 Si of the surface; 2 of its Cl are each bonded to 1 Ni of the surface; its S is bonded to 1 Si of the surface.", "bonds_to_the_surface": {"adsorbate O (which had bonds to 1 S) to surface Si": {"ang": [1.74], "bond_index_ICOBI": [0.62]}, "adsorbate Cl (which had bonds to 1 S) to surface Ni": {"ang": [2.26, 2.31], "bond_index_ICOBI": [0.23, 0.22]}, "adsorbate S (which had bonds to 2 Cl and 1 O) to surface Si": {"ang": [2.52], "bond_index_ICOBI": [0.5]}}, "height_of_its_lowest_O_over_the_outermost_Ni_and_Si_ang": 1.67, "its_most_changed_bonds_free_and_adsorbed_ang": {"S–Cl": [[2.093, 2.406], [2.094, 2.376]], "S–O": [[1.437, 1.576]]}, "angles_free_and_adsorbed_deg": {"at its bonded S": [[98.1, 107.7, 107.8], [92.9, 93.2, 173.2]]}, "largest_move_in_the_slab_but_for_H_ang": {"Ni": 0.24}, "shortest_distance_to_its_periodic_images_ang": 7.59}, "parts_of_the_energy_eV": {"straining_the_slab": 0.31, "straining_the_adsorbate": 2.29, "joining_the_two_in_those_shapes": -6.43}, "rVV10's_term_within_the_whole_eV": -0.45, "bader_charges_e": {"net_on_the_adsorbate's_atoms": -1.39, "at_its_closest_bonds_before_and_after": {"adsorbate O (which had bonds to 1 S)": [-1.23, -1.42], "adsorbate Cl (which had bonds to 1 S)": [-0.27, -0.42], "surface Ni": [-0.53, -0.29], "adsorbate S (which had bonds to 2 Cl and 1 O)": [1.76, 0.88]}}, "dipole_of_the_free_adsorbate_debye": 1.26, "work_function_clean_and_covered_eV": [4.81, 4.95], "d_band_centre_of_the_clean_site_from_the_fermi_level_eV": {"Ni": -1.97}, "vibrations": {"about": "Harmonic and unscaled. The slab is fixed but for atoms bonded to the adsorbate (unless 6.5 or more times as heavy as their partner), so some modes are partly the slab's. The zero-point change is with all of it fixed. The adsorbed list has only modes with over 12% of their kinetic energy on the adsorbate, so it may lack the S–Si stretching against the surface, in which mostly the slab's lighter atom moves. Modes against the surface are rough, and those under 100 cm⁻¹ aren't listed.", "free_per_cm": [1265, 490, 441, 338, 281, 184], "adsorbed_per_cm": [847, 566, 366, 330, 326, 314, 286, 280, 258, 243, 211, 199, 197, 187, 182, 169, 160, 150, 144], "change_of_zero_point_energy_on_adsorption_eV": 0.01}, "other_relaxed_structures": [{"binding": "Its O is bonded to 1 Si of the surface; 2 of its Cl are each bonded to 1 Ni of the surface; its S is bonded to 1 Ni of the surface.", "closest_bonds": ["adsorbate O (which had bonds to 1 S) to surface Si, 1.73 Å", "adsorbate Cl (which had bonds to 1 S) to surface Ni, 2.24 Å"], "energy_from_the_same_zero_eV": -3.54}], "structure": {"about": "In Å, from the slab's nearest atom, with z along the outward normal.", "cell_ang": [[10.179, 0.0, 0.0], [0.0, 11.095, 0.0], [0.0, 0.0, 28.0]], "adsorbate": ["S 1.69 1.45 2.07", "O 0.46 0.60 1.56", "Cl 3.14 -0.43 2.14", "Cl 0.38 3.46 2.22"], "nearest_atoms_of_the_slab": ["Si 0.00 0.00 0.00", "Ni 0.78 4.21 0.12", "Ni 3.31 -1.47 0.08", "Si 2.40 2.59 -0.05", "Si 5.05 -0.10 -0.25", "Ni 0.93 1.56 -1.53", "Ni 0.80 -2.26 -0.20", "Ni -1.70 -1.50 -0.06", "Ni -1.72 4.89 -0.19", "Si 1.86 -0.66 -1.50", "Ni -1.59 1.05 -1.41", "Si 0.04 6.43 -0.13", "Si -0.59 3.28 -1.47", "Si -2.57 2.69 -0.12"]}}, "as_the_other_functionals_relaxed_it": {"rev-vdW-DF2": {"lattice_longer_by_percent": 0.9, "binding": "Its O is bonded to 1 Si of the surface; 2 of its Cl are each bonded to 1 Ni of the surface; its S is bonded to 1 Si of the surface. Within the slab 2 Ni–Si bonds formed.", "bond_from_its_O_to_Si_ang": 1.75, "clean_slab's_largest_move_from_r²SCAN+rVV10's_scaled_one_ang": 0.5}}, "orbital_levels_from_the_vacuum_eV": {"about": "An empty level within 1.2 eV of the vacuum is left out.", "r²SCAN+rVV10": {"free_adsorbate": {"highest_filled": -7.91, "lowest_empty": -3.48}}}, "notes_on_the_results": {"doubts": ["In rev-vdW-DF2 an atom of the slab far from the adsorbate moved by 0.4 Å, so that value may depend on the size of the cell, and compare two forms of the slab."]}, "runs_below": "They are those on the slab with its adsorbate, and any that ran out of memory. The references' had like inputs, and are left out with their warnings. The first steps were stopped after six on purpose, which the DFT code can call a failure.", "run_times": ["relaxations with a learned potential, and not DFT (84 atoms): 31 s on one shared H100.", "search for poses with the learned potential PET-MAD-S 1.6.0 and D3 (84 atoms): 782 s on 16 vCPUs (AMD EPYC).", "r²SCAN+rVV10 first steps from several poses in the DFT code, 4 runs (84 atoms): 244 to 872 s each on 8 vCPUs (AMD EPYC, Intel Xeon).", "r²SCAN+rVV10 relaxation (84 atoms): 175 s on 8 vCPUs (AMD EPYC).", "r²SCAN+rVV10 forces at displaced structures, for vibrations, in the DFT code (84 atoms): 5,891 s on 8 vCPUs (Intel Xeon).", "run in the DFT code that needed more memory: 905 s on 8 vCPUs (Intel Xeon).", "r²SCAN+rVV10 single point (84 atoms): 567 s on 16 vCPUs (Intel Xeon).", "r²SCAN+rVV10 single point, 2 runs (84 atoms): 231 to 332 s each on 8 vCPUs (AMD EPYC).", "rev-vdW-DF2 relaxation, 2 runs (84 atoms): 152 to 457 s each on 8 vCPUs (AMD EPYC, Intel Xeon).", "rev-vdW-DF2 single point, 2 runs (84 atoms): 129 to 249 s each on 8 vCPUs (Intel Xeon).", "vdW-DF2 relaxation, 2 runs (84 atoms): 429 to 965 s each on 8 vCPUs (Intel Xeon).", "vdW-DF2 single point, 2 runs (84 atoms): 91 to 246 s each on 8 vCPUs (AMD EPYC, Intel Xeon)."]}